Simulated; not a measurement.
{"formula": "LaCoAl", "space_group": "Pbcm", "property": "plasma frequency and Fermi velocity", "method": {"name": "r²SCAN", "program": "The DFT code and BoltzTraP2 26.3.1", "known_error": "In our tests on 28 metals, its plasma frequencies missed the measured ones by 13% in the median and were mostly too high, most of all in the magnets Fe and FeSn, at 1.7 and 2.6 times the measured."}, "notes": ["BoltzTraP2 interpolated the bands from 880 irreducible k-points. The sums over the Fermi surface are at 300 K, without spin–orbit coupling, averaged over magnetic domains. The plasma frequency is Drude's, unscreened. All electrons are taken to have one mean free path λ, which isn't calculated. Correlations that make electrons heavier are left out.", "These are the figures of the magnetic order that is given, and can change much with that order.", "The remaining notes are on the crystal's structure and ground state.", "r²SCAN puts the magnetic metals Cr, Fe and Co too low in energy beside many of their compounds, so one that has been made can seem unstable, most of all where that element is among its competing phases.", "r²SCAN can give a metal moments that are too large, or that the real one lacks, and can choose the wrong order."], "caution": "The crystal's structure or ground state is in some doubt; see the notes after the results.", "values": {"plasma_frequency_eV": 2.14, "rms_fermi_velocity_1e5_m_per_s": 2.47, "resistivity_times_mean_free_path_1e-16_ohm_m2": 28.6, "lowest_plasma_frequency_eV": 1.36, "highest_plasma_frequency_eV": 2.47, "resistivity_times_mean_free_path_along_best_axis_1e-16_ohm_m2": 22.7, "resistivity_times_mean_free_path_along_worst_axis_1e-16_ohm_m2": 57.5}, "structure": {"cell": {"a": 5.738, "b": 7.676, "c": 5.444}, "sites": [["La", "4d", 0.1478, 0.0889, 0.25], ["Co", "4d", 0.3637, 0.4791, 0.25], ["Al", "4c", 0.5982, 0.25, 0]], "relaxed_in": "r²SCAN", "starting_structure": "a calculated one from the Alexandria database"}, "ground_state": {"method": "r²SCAN", "program": "dft", "energy_above_hull_meV_per_atom": 107, "magnetic_order": "antiferromagnetic"}, "notes_on_the_results": {"notes": ["The plasma frequency is 2.47 eV along c, 2.42 along b and 1.36 along a, with a root mean square of 2.14. On their own k-mesh, these sums have 0.58 states per eV and atom at the Fermi level.", "The resistivity times λ is 22.7 × 10⁻¹⁶ Ω m² along c, 23.1 along b and 57.5 along a, with a harmonic mean of 28.6.", "The remaining notes are on the crystal's structure and ground state.", "Another structure of this formula, one built by analogy with a form of CeCoAl, in space group C2/m, lies 55 meV per atom below the crystal.", "In its magnetic order, a distortion shifts atoms by up to 0.01 Å, which is averaged out in the structure that is given."]}, "run_times": {"this_property": ["r²SCAN single point with band energies, 9 runs (24 atoms, 210 k-points, spin-polarised): from 91 s (bands at 50 k-points) to 4.9 min (bands at 320 k-points) on 16 vCPUs (Intel Xeon), summing to 28 min.", "BoltzTraP2, band interpolation and Boltzmann transport, 4 runs (24 atoms, 22 bands): from 3 s (50 irreducible k-points) to 12 s (880 irreducible k-points) on 4 vCPUs (AMD EPYC), summing to 21 s.", "Together these used 7.5 vCPU-hours."]}}